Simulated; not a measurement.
{"formula": "Ag2TeS3", "space_group": "Cmc2_1", "property": "point defect", "of": {"defect": "S vacancy", "site": ["S", "8b", 0.1772, 0.1384, 0.4011]}, "method": {"name": "r²SCAN+rVV10 supercell at one k-point, searched from several starting structures in PBEsol, corrected for its size, and set against HSE06's band edges", "program": "VASP 6.6.1, with our DFT code for the band edges and the permittivity, and pydefect 0.10.1 for the correction", "known_error": "Seven anion vacancies' levels were 0.6 eV from measured ones on average; formation energies were 0.5 eV off for Schottky and Frenkel pairs, nearly all in halides, and a like calculation of neutral oxygen vacancies was 0.8 eV off."}, "notes": ["Charges from +2 to 0 were calculated, in a supercell of 48 atoms whose images lie 10.7 Å apart. There, at one mean-value k-point, away from Γ, VASP relaxed seven defect structures with PBEsol, and then, with r²SCAN+rVV10, the best at each charge that the defect held. A relaxation stops, often at its first step in the second functional, once it is predicted to gain under 4 meV more in the first or 8 meV in the second, and that gain is counted. One that runs out of steps may have up to 50 meV left. The size correction (after Kumagai and Oba) uses a static permittivity of 8.1 to 11.6 by axis. Of two sites it is on the one that is lowest at a charge of +2, by 0.19 eV in PBEsol. Its other charges were started only there, and on another site its levels may differ.", "The remaining notes are on the crystal's structure and ground state.", "r²SCAN+rVV10 puts Cu's and Ag's filled d levels too high, so such a compound's gap is typically 0.6 to 1.1 eV too narrow, and can close."], "caution": "Some of these results are doubtful; see the notes after them.", "structure": {"cell": {"a": 11.06, "b": 8.575, "c": 6.36}, "sites": [["Ag", "8b", 0.1581, 0.1452, 0], ["Te", "4a", 0, 0.2896, 0.4658], ["S", "4a", 0, 0.3168, 0.838], ["S", "8b", 0.1772, 0.1384, 0.4011]], "relaxed_in": "r²SCAN+rVV10", "starting_structure": "a calculated one from the Alexandria database"}, "values": {"stable_charges": null, "transition_levels": null, "formation_energy_with_fermi_level_at_valence_band_top_eV": null, "formation_energy_with_fermi_level_in_mid_gap_eV": null}, "ground_state": {"method": "r²SCAN+rVV10", "program": "our DFT code", "energy_above_hull_meV_per_atom": 56, "magnetic_order": "none"}, "notes_on_the_results": {"notes": ["The band edges are HSE06's, by our DFT code, 2.3 eV apart. Aligned by the mean electrostatic potential, HSE06's valence-band top lies 0.44 eV below r²SCAN+rVV10's, and its conduction-band bottom 0.20 eV above r²SCAN+rVV10's, whose gap is 1.62 eV with the supercell's settings. These values leave out spin–orbit coupling, which narrows the ground state's gap by 0.06 eV. Unless it is said below, a deep level stays put while those edges move, so its depth changes by that edge's shift.", "The defect's levels aren't settled, since at a charge of +1 and 0 the whole cell rearranged. Started from the same rearrangement, the perfect supercell falls by 0.11 eV in PBEsol, so at the search's rough settings the crystal itself isn't stable.", "The study goes on without counting those runs of the defect, so none of the numbers below is settled. That leaves no calculated state at a charge of +1 and 0, though one there may be stable. It may lie far lower, so any formation energy below may be far too high, and any charge beyond those that were calculated is a guess. As the Fermi level rises through the gap, the defect's charge goes from +2 to +1, then 0. (+2/+1) isn't settled: at a charge of +1, a state that holds its electron may be missing. (+1/0) isn't settled: at a charge of +1, a state that holds its electron may be missing. It isn't known whether the defect can turn negative. At a charge of +2 the hole has a wide orbital made of the band's own states, so that hole's energy is counted from the valence-band top, and moves with it from r²SCAN to HSE06.", "At a charge of +2, its nearest Te (at first 2.39 Å away) moves about 0.05 Å outwards, and its 3 nearest Ag (at first 2.52 to 2.68 Å away) move by 0.4 to 0.9 Å outwards.", "Formation energy, not settled: 3.18 eV with the Fermi level in mid-gap (0.92 eV at the valence-band top and 5.02 eV or less at the conduction-band bottom), under the conditions of growth that favour the defect most, with a chemical potential, counted from the element at 0 K, of −0.08 eV for S, in equilibrium with solid AgS₂ (structure by analogy) and solid Ag₂S from the Materials Project. These energies put the crystal 51 meV per atom above its competing phases of other formulas, so it is taken as level with them, which narrows the chemical potentials' range or fixes them.", "At a charge of 0 at least one starting structure didn't settle, or rearranged the whole cell, and is left out. Not every starting structure settled in the search for a distortion that traps an electron at a charge of +2, so a lower state at a charge of +1 may have been missed.", "These further numbers aren't settled. States at a charge of +1 and 0 aren't counted, since the whole cell rearranged. If they are counted, then by r²SCAN+rVV10's own states, at +2, +1 and 0, (+2/+1) lies 1.27 eV inside the valence band, and (+1/0) lies 0.40 eV above the valence-band top. A carrier in a wide orbital is counted from its band edge there, and moves with it from r²SCAN to HSE06. The energy of so spread a hole depends on the cell. At its one k-point, the perfect crystal's highest filled level lies 0.11 eV below the valence-band top. A rearranged cell's energy may include the 0.11 eV that the perfect supercell gains too. The formation energy in mid-gap is then 0.05 eV, under the conditions of growth that favour the defect most.", "The remaining notes are on the crystal's structure and ground state.", "The crystal lies 56 meV per atom above another structure of this formula, a measured one (COD 1509712) in space group Cc."]}, "run_times": {"this_property": ["Our DFT code, r²SCAN single point, 2 runs (12 atoms): 11 s (36 k-points) and 21 s (144 k-points) on 4 vCPUs (AMD EPYC).", "Our DFT code, r²SCAN single point with band energies, 4 runs (12 atoms): from 14 s (36 k-points, bands at 7 k-points) to 30 s (105 k-points, bands at 4 k-points) on 4 vCPUs, summing to 89 s.", "Our DFT code, HSE06 single point with band energies (12 atoms, 36 k-points, bands at 5 k-points): 2.5 min on 16 vCPUs (Intel Xeon).", "Our DFT code, r²SCAN DFPT Γ-point phonons, permittivity and Born charges with their ground state (12 atoms, 75 k-points, further k-points of its own for the field's response): 45 s on 16 vCPUs (AMD EPYC).", "pydefect, finite-size charge corrections, 6 runs: 2 to 3 s each on 4 vCPUs, summing to 13 s.", "Its runs, timed or not, include those on the perfect crystal, and any on an element, but not those behind its hull of competing phases."]}}